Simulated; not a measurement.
{"formula": "Ag4P3Se4", "space_group": "P-1", "property": "refractive index and optical absorption", "method": {"name": "r²SCAN by independent particles, moved to HSE06's gap, without excitons, local fields, phonons or spin–orbit coupling", "program": "dft", "known_error": "In our tests on 54 crystals with direct gaps over 1.2 eV, it missed the refractive index measured below the gap by 3% on average, while Abbe numbers were about a quarter too high, and absorption near the edge was often only half the measured."}, "notes": ["Local fields, which are strong in a molecule or a molecular ion, would lower the index most along its bonds, and can halve the birefringence.", "The onsets share the error of HSE06's gap. In our tests on 80 compounds of Cu or Ag, HSE06 missed the measured gap by 0.35 eV on average, and was usually too narrow.", "Coordinates of k are in the reciprocal axes of the conventional cell.", "The remaining notes are on the crystal's structure and ground state.", "r²SCAN puts Cu's and Ag's filled d levels too high, so such a compound's gap is typically 0.6 to 1.1 eV too narrow, and can close."], "caution": "Some of these results are doubtful; see the notes after them.", "values": {"refractive_index_at_long_wavelengths": 2.82, "electronic_permittivity": 7.97, "refractive_index_at_589_nm": 3.29, "refractive_index_at_589_nm_by_polarisation": {"at 33° from a": 3.17, "at 16° from b": 3.22, "at 46° from c": 3.48}, "birefringence_at_long_wavelengths": 0.233, "birefringence_at_589_nm": 0.309, "abbe_number": null, "onset_of_direct_absorption_at_1_per_μm_eV": 2.09, "onset_above_band_gap_eV": 0.2, "onset_of_direct_absorption_at_10_per_μm_eV": 2.66, "direct_absorption_at_589_nm_per_μm": 1.2, "efficiency_of_an_ideal_solar_cell_0.5_μm_thick_by_direct_absorption_percent": 18.3}, "structure": {"cell": {"a": 6.623, "b": 7.44, "c": 11.425, "alpha": 74.45, "beta": 75.94, "gamma": 76.26}, "sites": [["Ag", "2i", 0.0812, 0.3862, 0.2249], ["Ag", "2i", 0.2803, 0.7485, 0.7963], ["Ag", "2i", 0.3528, 0.4261, 0.3858], ["Ag", "2i", 0.3617, 0.0083, 0.227], ["P", "2i", 0.1612, 0.9345, 0.4549], ["P", "2i", 0.346, 0.1028, 0.5108], ["P", "2i", 0.4274, 0.468, 0.9301], ["Se", "2i", 0.2073, 0.6371, 0.5733], ["Se", "2i", 0.2306, 0.2453, 0.0305], ["Se", "2i", 0.2518, 0.1031, 0.7121], ["Se", "2i", 0.2825, 0.6789, 0.1827]], "relaxed_in": "r²SCAN", "starting_structure": "a guess, made by putting other elements into another crystal's structure, and relaxing or resizing it with learned potentials"}, "ground_state": {"method": "r²SCAN", "program": "dft", "energy_above_hull_meV_per_atom": 0, "magnetic_order": "none"}, "notes_on_the_results": {"notes": ["Every transition is moved up by 0.53 eV, which makes the least direct gap 2.04 eV, as in HSE06. The band gap in HSE06 is 1.90 eV, and without phonons nothing is absorbed between the two.", "The transition across r²SCAN's least direct gap, at the zone-boundary point k = (0, 0.5, 0.5), is weak: its Kane energy 2|p|²/m is 0.19 eV, as a mean over polarisations. The first transition at that point whose mean Kane energy is 1 eV or more lies 1.67 eV higher.", "The polarisations' onsets lie close together: their spread, from where one reaches 1 per μm to where all do, is 0.04 eV.", "Up to 9 eV, the mean ε₂, smoothed by 0.1 eV, has a peak of 9.9 at 4.8 eV.", "Light of 589 nm lies above the direct gap, so the index there is the real part of a complex one, which we haven't tested and which can change fast with the wavelength. The mean index rises by 0.4093 from 656 to 486 nm, for an Abbe number of 5.6, which doesn't count, since the crystal absorbs at or near those wavelengths.", "Sunlight (AM1.5G) offers 17.0 mA/cm² above the band gap of 1.90 eV, of which a film 500 nm thick on a mirror, with no reflection at its front, absorbs 12.5 by direct transitions. With only the radiative loss of a perfect absorber with that gap, a film's efficiency would be 18.3%."]}, "run_times": {"this_property": ["HSE06 single point with band energies (22 atoms, 32 k-points, bands at 9 k-points): 47 s on 32 vCPUs (AMD EPYC).", "r²SCAN single point with independent-particle optics (22 atoms, 40 k-points, 20-point k-mesh for the optics, 251 bands, k·p interpolation between the k-points): 42 s on 16 vCPUs (AMD EPYC).", "r²SCAN single point with independent-particle optics (22 atoms, 40 k-points, 1 k-point for the optics, 38 empty bands): 18 s on 16 vCPUs (AMD EPYC).", "Together these used 41 vCPU-minutes."]}}